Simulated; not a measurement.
{"formula": "MgNbCo2", "space_group": "P4/mmm", "property": "orbital make-up of the electronic states", "method": {"name": "r²SCAN, with Löwdin's projections of the states", "program": "our DFT code", "known_error": "In our tests on 61 crystals, our DFT code and VASP agreed within 0.05 eV on a centre and 1 point on a share nine times in ten, but another choice of orbitals often changes a share by 10 to 60% of itself, and typically moves a centre by 0.1 eV, or by 0.3 for an early metal's d and 0.7 for a metal's p."}, "notes": ["Our DFT code projects the states on free atoms' orbitals, made orthogonal by Löwdin's method, and our own script averages over energy, so counts and shares are approximate.", "A shell's centre is the mean energy of the middle 80% of its filled states, over all its element's atoms, and its marks are the means around their 10% and 90% points. Its count includes its share of the bonds, so a formally empty shell has one too.", "Energies are from the Fermi level, and states are counted down to −12 eV, or −17 for Nb 4d. A shell may have gaps between its marks, so its centre is a mean and needn't be a level. Weight in a distant band can pull a mark far out, and the centre too.", "Densities of states are of both spins, and are converged to about 5%, except beside narrow peaks and in dips. Those at the Fermi level are averaged over about 0.1 eV, so beside a steep edge they take in its tail.", "The rest of the states lies in shells that aren't named, such as most elements' outer s, or in no orbital, as between the atoms. Most metals' empty p shells aren't projected on, so their neighbours' counts and shares take in part of that weight.", "The remaining notes are on the crystal's structure and ground state.", "r²SCAN puts the magnetic metals Cr, Fe and Co too low in energy beside many of their compounds, so one that has been made can seem unstable, most of all where that element is among its competing phases.", "r²SCAN can give a metal moments that are too large, or that the real one lacks, and can choose the wrong order."], "structure": {"cell": {"a": 3.063, "c": 6.264}, "sites": [["Mg", "1a", 0, 0, 0], ["Nb", "1b", 0, 0, 0.5], ["Co", "2h", 0.5, 0.5, 0.2787]], "relaxed_in": "r²SCAN", "starting_structure": "a calculated one from the Alexandria database"}, "values": {"filled_shells": {"Nb 4d": {"electrons_per_atom": 4.5, "centre_eV": -2.9, "lower_mark_eV": -4.6, "upper_mark_eV": -0.9}, "Co 3d": {"electrons_per_atom": 7.9, "centre_eV": -2.22, "lower_mark_eV": -3.7, "upper_mark_eV": -1.0}}, "states_at_the_fermi_level_per_eV_per_atom": 0.42, "mean_states_per_eV_per_atom_in_ranges_from_the_fermi_level": {"−1.5 to 0 eV": 1.04, "−0.3 to 0 eV": 0.48, "0 to 0.3 eV": 0.4, "0 to 1.5 eV": 0.69}, "shares_at_the_fermi_level_percent": {"Co 3d": 41, "Nb 4d": 20, "the rest": 38}, "states_at_the_fermi_level_per_eV_per_atom_of_its_element": {"Nb 4d": 0.35, "Co 3d": 0.35}}, "ground_state": {"method": "r²SCAN", "program": "our DFT code", "energy_above_hull_meV_per_atom": 32, "magnetic_order": "antiferromagnetic"}, "notes_on_the_results": {"notes": ["Within 1.5 eV of the Fermi level the density of states, per eV and atom and averaged over about 0.1 eV, is highest (1.88) at −1.35 eV. Within 1.5 eV of the Fermi level it is lowest (0.27) at +1.00 eV.", "The remaining notes are on the crystal's structure and ground state.", "Another structure of this formula, one built by analogy with a form of NbCo₂Zn, in space group Fm-3m, lies 20 meV per atom below the crystal."]}, "run_times": {"this_property": ["Our DFT code, r²SCAN single point with density of states (8 atoms, 432 k-points, 2,646-point k-mesh for the density of states, spin-polarised): 31 s on 16 vCPUs (Intel Xeon)."]}}